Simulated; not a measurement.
{"formula": "EuBO3", "space_group": "P-1", "property": "band gap and magnetic moments under pressure", "method": {"name": "r²SCAN, from cells of slightly less and more volume with the shape and atoms relaxed, at 0 K", "program": "dft", "known_error": "In our tests of r²SCAN on nine mostly stiff crystals without moments, the gap's dE/d ln V was on average 1.0 eV from the measured one and its dE/dP 7 meV per GPa, though a soft crystal's error per GPa can be many times that, and those tests say nothing of a magnet's slopes."}, "notes": ["The remaining notes are on the crystal's structure and ground state.", "A real form can lie above another if it is made at high pressure or temperature. DFT can also misrank two forms, as r²SCAN puts rutile above anatase, and hcp Co above bcc.", "r²SCAN puts Eu's filled 4f levels too high, which narrows the gap of a compound of divalent Eu or closes it, and its volume can be 5% too small. It also binds trivalent Eu too weakly, by about 0.6 eV for each Eu atom beyond its usual error, in our test against measurement.", "Beside the open 4f shell of trivalent Ce, Eu or Yb, the gap in r²SCAN usually opens at the 4f levels, and was 4 to 8 times too narrow in our tests on five oxides.", "r²SCAN can choose the wrong magnetic order, or give one to a crystal that really has none."], "caution": "The crystal's structure or ground state is in some doubt; see the notes after the results.", "values": {"gap_slope_with_pressure_meV_per_GPa": 27.9, "gap_slope_with_log_volume_eV": -2.12, "least_direct_gap_slope_with_log_volume_eV": -2.22, "log_moment_slope_with_log_volume": 0.13, "hydrostatic_bulk_modulus_GPa": 75.7}, "structure": {"cell": {"a": 6.257, "b": 6.471, "c": 6.483, "alpha": 92.96, "beta": 106.98, "gamma": 107.3}, "sites": [["Eu", "2i", 0.0462, 0.3363, 0.2664], ["Eu", "2i", 0.4427, 0.2223, 0.8142], ["B", "2i", 0.0198, 0.7797, 0.2405], ["B", "2i", 0.4882, 0.266, 0.2769], ["O", "2i", 0.0365, 0.0338, 0.7752], ["O", "2i", 0.0892, 0.369, 0.6441], ["O", "2i", 0.1493, 0.7124, 0.1286], ["O", "2i", 0.3774, 0.3829, 0.1311], ["O", "2i", 0.3786, 0.8378, 0.7975], ["O", "2i", 0.4465, 0.2537, 0.469]], "relaxed_in": "r²SCAN", "starting_structure": "a measured one from the Crystallography Open Database"}, "ground_state": {"method": "r²SCAN", "program": "dft", "energy_above_hull_meV_per_atom": 35, "band_gap_eV": 0.22, "magnetic_order": "ferromagnetic"}, "notes_on_the_results": {"notes": ["With 1% less and more volume (steps of 0.01 in ln V), and the shape and atoms relaxed, in the same magnetic order, the pressure changes by +0.71 and −0.80 GPa, which is a bulk modulus of 75.7 GPa. Each 1% of volume changes a by 0.33%, b by 0.15% and c by 0.10%, and the angles too.", "The r²SCAN gap changes by +22 meV when squeezed and by −20 meV when stretched, so dE/d ln V is −2.12 eV and dE/dP is 27.9 meV per GPa.", "The least direct gap changes by +23 meV when squeezed and by −21 meV when stretched, so its dE/d ln V is −2.22 eV and its dE/dP is 29.3 meV per GPa.", "The integral of the spin density's size, which is 1.27 μB per atom, changes by −0.12% when squeezed and by +0.14% when stretched, so d ln m/d ln V is 0.13. The net moment doesn't change.", "The remaining notes are on the crystal's structure and ground state.", "The crystal lies 35 meV per atom above another structure of this formula, one built by analogy with a form of GdBO₃, in space group C2/c.", "Its Eu has a moment of about 6 μB, which marks it as trivalent, or nearly so. The real trivalent ion has no moment in its ground state, since its orbital moment, which is left out here, cancels its spin. r²SCAN also puts its one empty majority-spin 4f level at or just above the Fermi level, which closes any real gap or makes it far too narrow."]}, "run_times": {"this_property": ["r²SCAN relaxation in a fixed cell, 11 runs (20 atoms, 180 k-points, spin-polarised): from 31 s (1 step) to 95 s (5 steps) on 16 vCPUs (AMD EPYC), summing to 13 min.", "r²SCAN single point with band energies, 3 runs (20 atoms, 180 k-points, bands at 317 k-points, spin-polarised): 50 to 56 s each on 16 vCPUs (AMD EPYC), summing to 2.7 min.", "Together these used 4.1 vCPU-hours."]}}